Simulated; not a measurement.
{"formula": "KCuVCl6", "space_group": "C2", "property": "refractive index and optical absorption", "method": {"name": "r²SCAN+U+rVV10 by independent particles, moved to HSE06's gap, without excitons, local fields, phonons or spin–orbit coupling", "program": "dft", "known_error": "We have no test on magnets, and in our tests on 54 other crystals with direct gaps over 1.2 eV, it missed the refractive index measured below the gap by 3% on average."}, "notes": ["HSE06 can hold up moments and open a false gap in a compound that is really a metal, as many with one d electron or a mixed valence are.", "The onsets share the error of HSE06's gap. In our tests on 44 magnetic insulators of 3d metals, HSE06 missed the measured gap, mostly an edge of absorption, by 0.7 eV on average, and was usually too wide.", "Coordinates of k are in the reciprocal axes of the conventional cell.", "The remaining notes are on the crystal's structure and ground state.", "r²SCAN binds monovalent Cu in halides too weakly against divalent Cu and the metal, by 0.3 to 0.5 eV for each Cu atom in our tests against measurement. So it makes the real CuCl, CuBr and CuI unstable, and halides with less Cu too stable.", "r²SCAN+U+rVV10 can choose the wrong magnetic order, or give one to a crystal that really has none.", "With a U, an order of the d orbitals can distort a crystal far more than it really does."], "caution": "Some of these results are doubtful; see the notes after them.", "values": {"refractive_index_at_long_wavelengths": 1.81, "electronic_permittivity": 3.28, "refractive_index_at_589_nm": 1.89, "refractive_index_at_589_nm_by_polarisation": {"at 33° from c": 1.75, "at 37° from a": 1.93, "along b": 1.96}, "birefringence_at_long_wavelengths": 0.156, "birefringence_at_589_nm": 0.208, "abbe_number": null, "onset_of_direct_absorption_at_1_per_μm_eV": 2.59, "onset_above_band_gap_eV": 0.11, "onset_of_direct_absorption_at_10_per_μm_eV": 3.66, "direct_absorption_at_589_nm_per_μm": 0, "efficiency_of_an_ideal_solar_cell_0.5_μm_thick_by_direct_absorption_percent": 9.9}, "structure": {"cell": {"a": 6.559, "b": 10.421, "c": 6.725, "beta": 94.49}, "sites": [["K", "2a", 0, 0, 0], ["Cu", "2b", 0, 0.6911, 0.5], ["V", "2b", 0, 0.3464, 0.5], ["Cl", "4c", 0.1227, 0.5282, 0.7059], ["Cl", "4c", 0.1657, 0.2123, 0.7306], ["Cl", "4c", 0.1914, 0.842, 0.6793]], "relaxed_in": "r²SCAN+U+rVV10 (U = 1 eV on V)", "starting_structure": "a calculated one from the Alexandria database"}, "ground_state": {"method": "r²SCAN+U+rVV10", "program": "dft", "energy_above_hull_meV_per_atom": 22, "magnetic_order": "ferrimagnetic", "kind_of_order_is_decided_in_this_method": false}, "notes_on_the_results": {"notes": ["Every transition is moved up by 1.65 eV, which makes the least direct gap 2.52 eV, as in HSE06. The band gap in HSE06 is 2.48 eV, and without phonons nothing is absorbed between the two.", "The transition across r²SCAN+U+rVV10's least direct gap, at the zone-boundary point k = (0, 1, 0.5), is forbidden or nearly so: its Kane energy 2|p|²/m is under 0.01 eV. No transition at that point up to 3.0 eV higher has a mean Kane energy of 1 eV.", "Some polarisation reaches 1 per μm at 2.56 eV, and at 3.63 eV all of them do, a spread of 1.07 eV. The first polarisation lies at 15° from a and the last at 27° from c, 74° apart. In between, the strongest absorption falls back to 1.1 per μm, at 3.48 eV.", "Up to 10 eV, the mean ε₂, smoothed by 0.1 eV, has peaks of 0.54 at 2.8 eV, 0.70 at 3.1 eV, 1.6 at 4.6 eV and 2.7 at 6.4 eV.", "The mean index rises by 0.1374 from 656 to 486 nm, for an Abbe number of 6.4, which doesn't count, since the crystal absorbs at or near those wavelengths.", "Sunlight (AM1.5G) offers 6.5 mA/cm² above the band gap of 2.48 eV, of which a film 500 nm thick on a mirror, with no reflection at its front, absorbs 4.9. With only the radiative loss of a perfect absorber with that gap, a film's efficiency would be 9.9%. That is as uncertain as the absorption near the edge.", "The shift exceeds the gap that it corrects, so the strength of the absorption near the edge is uncertain. Where that absorption is strong, the index is uncertain too, even at long wavelengths. In a magnet one shift for all transitions is crude, and those within an ion's own shell, which colour many such crystals, are missing.", "The remaining notes are on the crystal's structure and ground state.", "The crystal's relaxation began in space group P312 with 9 atoms in the primitive cell, and didn't keep that symmetry.", "The magnetic order is undecided, since the lowest states are too close to rank with confidence.", "The gap depends on the order: in r²SCAN+U+rVV10 and on the same k-points, another state, with opposed spins and no net moment, has a gap that is 0.10 eV wider.", "The crystal has moments on Cu, which has no U, and in our tests on such compounds the gap in r²SCAN+U+rVV10 was typically a third of HSE06's."]}, "run_times": {"this_property": ["HSE06 single point with band energies (9 atoms, 32 k-points, bands at 3 k-points, spin-polarised): 57 s on 16 vCPUs (Intel Xeon).", "r²SCAN+U+rVV10 single point with independent-particle optics (9 atoms, 192 k-points, 48-point k-mesh for the optics, 89 bands, k·p interpolation between the k-points, spin-polarised): 67 s on 16 vCPUs (Intel Xeon).", "r²SCAN+U+rVV10 single point with independent-particle optics (9 atoms, 192 k-points, 1 k-point for the optics, 20 empty bands, spin-polarised): 80 s on 16 vCPUs (Intel Xeon).", "Together these used 54 vCPU-minutes."]}}